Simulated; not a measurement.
{"formula": "C18H22Cl4N10O3Re2", "space_group": "C2/m", "property": "refractive index and optical absorption", "method": {"name": "r²SCAN+rVV10 by independent particles, moved to HSE06's gap, without excitons, local fields, phonons or spin–orbit coupling", "program": "dft", "known_error": "In our tests on three crystals of molecules or rare-gas atoms the refractive index was 6 to 9% too high, partly because their relaxed cells are denser than the measured ones."}, "notes": ["If p, d or f levels of Re form a band edge, spin–orbit coupling mixes them, which can brighten a weak or forbidden transition, though not one that parity forbids, and can shrink the spread between polarisations.", "The onsets rest on HSE06's gap, which is too narrow in such crystals, and leave out excitons, which lower a real edge and so take back much of that error, or reverse it. In our two tests, that gap lay 0.3 and 0.4 eV above the measured edge of absorption.", "Coordinates of k are in the reciprocal axes of the conventional cell."], "caution": "Some of these results are doubtful; see the notes after them.", "structure": {"cell": {"a": 14.939, "b": 10.677, "c": 8.489, "beta": 95.77}, "sites": [["Re", "4i", 0.1257, 0, 0.9696], ["C", "4i", 0.0955, 0, 0.356], ["C", "4i", 0.3861, 0, 0.3225], ["C", "4i", 0.4578, 0, 0.2203], ["C", "8j", 0.156, 0.2164, 0.3876], ["C", "8j", 0.1632, 0.257, 0.1345], ["C", "8j", 0.1754, 0.3104, 0.2844], ["O", "2a", 0, 0, 0], ["O", "4i", 0.2388, 0, 0.9588], ["N", "4i", 0.3295, 0, 0.4058], ["N", "8j", 0.1355, 0.1131, 0.3014], ["N", "8j", 0.1376, 0.1374, 0.1446], ["H", "4i", 0.0239, 0, 0.3162], ["H", "4i", 0.1056, 0, 0.4851], ["H", "4i", 0.4773, 0, 0.7079], ["H", "8j", 0.0467, 0.4159, 0.8531], ["H", "8j", 0.1548, 0.2152, 0.5144], ["H", "8j", 0.1726, 0.2965, 0.0205], ["H", "8j", 0.1976, 0.4035, 0.3156], ["Cl", "8j", 0.093, 0.1601, 0.7719]], "relaxed_in": "r²SCAN+rVV10", "starting_structure": "a measured one from the Crystallography Open Database"}, "values": {"refractive_index_at_long_wavelengths": 1.78, "electronic_permittivity": 3.17, "refractive_index_at_589_nm": 1.82, "refractive_index_at_589_nm_by_polarisation": {"at 40° from a": 1.78, "along b": 1.81, "at 34° from c": 1.89}, "birefringence_at_long_wavelengths": 0.103, "birefringence_at_589_nm": 0.109, "abbe_number": null, "onset_of_direct_absorption_at_1_per_μm_eV": 2.67, "onset_above_band_gap_eV": 0.02, "onset_of_direct_absorption_at_10_per_μm_eV": 4.32, "direct_absorption_at_589_nm_per_μm": 0, "efficiency_of_an_ideal_solar_cell_0.5_μm_thick_by_direct_absorption_percent": 2.0}, "ground_state": {"method": "r²SCAN+rVV10", "program": "dft", "energy_above_hull_meV_per_atom": 286, "magnetic_order": "none"}, "notes_on_the_results": {"notes": ["Every transition is moved up by 1.17 eV, which makes the least direct gap 2.67 eV, as in HSE06. That is also its band gap, to within 0.02 eV.", "The transition across r²SCAN+rVV10's least direct gap, at the zone-boundary point k = (1, 0, −0.5), is weak: its Kane energy 2|p|²/m is 0.01 eV, as a mean over polarisations. The first transition at that point whose mean Kane energy is 1 eV or more lies 2.59 eV higher.", "Some polarisation reaches 1 per μm at 2.67 eV, and each has done so by 3.86 eV. But they don't all reach it at once until 4.27 eV.", "Up to 10 eV, the mean ε₂, smoothed by 0.1 eV, has peaks of 3.5 at 5.3 eV, 3.5 at 6.7 eV, 3.6 at 9.3 eV and 3.6 at 9.7 eV.", "The mean index rises by 0.0439 from 656 to 486 nm, for an Abbe number of 18.8, which doesn't count, since the crystal absorbs at or near those wavelengths.", "Sunlight (AM1.5G) offers 4.5 mA/cm² above the band gap of 2.65 eV, of which a film 500 nm thick on a mirror, with no reflection at its front, absorbs 0.9. With only the radiative loss of a perfect absorber with that gap, a film's efficiency would be 2.0%.", "Spin–orbit coupling, which is left out, narrows the least direct gap by 0.08 eV, and may move the onsets by as much.", "The remaining notes are on the crystal's structure and ground state.", "In our tests on crystals of molecules, so narrow a gap in r²SCAN+rVV10 was typically 25 to 40% narrower than HSE06's."]}, "run_times": {"this_property": ["HSE06 single point with band energies (59 atoms, 3×3×3 k-mesh, bands at 5 k-points): 25 s on 32 vCPUs (AMD EPYC).", "r²SCAN+rVV10 single point with independent-particle optics (59 atoms, 30 k-points, 15-point k-mesh for the optics, 275 bands, k·p interpolation between the k-points): 33 s on 16 vCPUs (AMD EPYC).", "r²SCAN+rVV10 single point with independent-particle optics (59 atoms, 30 k-points, 1 k-point for the optics, 89 empty bands): 21 s on 16 vCPUs (AMD EPYC).", "Together these used 28 vCPU-minutes."]}}